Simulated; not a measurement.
{"formula": "CoGeF6", "space_group": "R-3", "property": "orbital make-up of the electronic states", "method": {"name": "r²SCAN+U (U = 2.3 eV on Co), with Löwdin's projections of the states", "program": "our DFT code", "known_error": "In our tests on eleven compounds of Cr to Ni, VASP's U, which acts on other orbitals than our DFT code's, gave the d states 1 to 9 points more of the valence edge, in one made the lowest empty state another band's, and moved the d states' centre up by up to 0.4 eV and the anion's p down by up to 0.6 in the five where those were compared, while another choice of orbitals often changes a share by 10 to 60% of itself."}, "notes": ["Our DFT code projects the states on free atoms' orbitals, made orthogonal by Löwdin's method, and our own script averages over energy, so counts and shares are approximate.", "A shell's centre is the mean energy of the middle 80% of its filled states, over all its element's atoms, and its marks are the means around their 10% and 90% points. Its count includes its share of the bonds, so a formally empty shell has one too.", "What a shell has below the lowest energy that is counted, as in the 2s bands of N, O and F, is left out, so its count can be short.", "Energies are from the valence-band top, and states are counted down to −12 eV, or −17 for Ge 4s. A shell may have gaps between its marks, so its centre is a mean and needn't be a level. Weight in a distant band can pull a mark far out, and the centre too.", "The U lowers the filled states of the shell that it acts on and raises the empty ones, so these figures depend on its size.", "The shares of the highest filled and the lowest empty state are means over any states that are degenerate with them. Those within 0.3 eV can differ, since a flatter band nearby can outweigh that state.", "The rest of the states lies in shells that aren't named, such as most elements' outer s, or in no orbital, as between the atoms. Most metals' empty p shells aren't projected on, so their neighbours' counts and shares take in part of that weight.", "The remaining notes are on the crystal's structure and ground state.", "In our tests on five chlorides and bromides, the gap in r²SCAN with a U was up to 1.5 eV too narrow. We have tested no fluoride, whose gap may be several eV too narrow.", "r²SCAN+U can choose the wrong magnetic order, or give one to a crystal that really has none."], "caution": "The crystal's structure or ground state is in some doubt; see the notes after the results.", "structure": {"cell": {"a": 4.989, "c": 13.224}, "sites": [["Co", "3a", 0, 0, 0], ["Ge", "3b", 0, 0, 0.5], ["F", "18f", 0.0256, 0.386, 0.2452]], "relaxed_in": "r²SCAN+U (U = 2.3 eV on Co)", "starting_structure": "a calculated one, made by putting other elements into a structure from the Materials Project or the Crystallography Open Database and relaxing it with the learned potential PET-OMat"}, "values": {"filled_shells": {"Co 3d": {"electrons_per_atom": 7.1, "centre_eV": -2.0, "lower_mark_eV": -5.2, "upper_mark_eV": -0.1}, "Ge 4s": {"electrons_per_atom": 0.5, "centre_eV": -8.94, "lower_mark_eV": -9.1, "upper_mark_eV": -7.7}, "Ge 4p": {"electrons_per_atom": 0.7, "centre_eV": -6.05, "lower_mark_eV": -6.7, "upper_mark_eV": -3.8}, "F 2p": {"electrons_per_atom": 5.6, "centre_eV": -3.9, "lower_mark_eV": -6.6, "upper_mark_eV": -2.4}}, "shares_within_0.3_eV_of_the_valence_band_top_percent": {"Co 3d": 88, "F 2p": 11}, "shares_within_0.3_eV_of_the_conduction_band_bottom_percent": {"Co 3d": 96, "F 2p": 3, "the rest": 1}, "shares_of_the_highest_filled_state_percent": {"Co 3d": 86, "F 2p": 14}, "shares_of_the_lowest_empty_state_percent": {"Co 3d": 87, "Ge 4s": 4, "F 2p": 3, "the rest": 6}}, "ground_state": {"method": "r²SCAN+U", "program": "our DFT code", "energy_above_hull_meV_per_atom": 0, "magnetic_order": "antiferromagnetic"}, "notes_on_the_results": {"notes": ["The remaining notes are on the crystal's structure and ground state.", "The electrons with a U may settle in several states, and this is the lowest that a search found in this cell."]}, "run_times": {"this_property": ["Our DFT code, r²SCAN+U single point with density of states (16 atoms, 6×6×6 k-mesh, 13×13×13 k-mesh for the density of states, spin-polarised): 37 s on 16 vCPUs (AMD EPYC)."]}}